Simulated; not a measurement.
{"series": "Capture at the levels of Al_Hf–Mg_Hf in monoclinic HfO₂", "what_changes": "the charge", "about": "These values are gathered from the members' own records, and the series may have further members that aren't given here. A pair of members is compared in the methods that have both. The methods disagree on it if two put it in opposite orders, each by more than any stated margin, and it's otherwise too close to tell if one is within that margin. Signs are counted likewise. A percentage is null where the mean size is within the margin. Agreement between methods doesn't show that they're right.", "quantities": [{"quantity": "the level above the valence band, in eV", "methods_and_checks": ["DFT, in supercells of 120 to 224 sites, with the screened hybrid HSE06, r²SCAN with 1/ε∞ of exact exchange (DD-r²SCAN), the middle-range hybrid HISS and plain r²SCAN. Each has its own band edges and its own curves, along the line between the two charges' minima. A small v is a vacancy. HSE06's levels passed their lab check, missing 55 measured ones, mostly in Si, Ge and GaN, by 0.13 eV on average (10% of the gap), while HISS's and r²SCAN's failed it. HSE06's differences within a host missed by 0.14 eV, nearly their own mean size, its only three in oxides were about 0.4 eV too shallow, and no gate oxide or silicon nitride was checked."], "members": [{"member": "(0/-1)", "note": "Its own record has further notes. The search for starts, in HSE06 or r²SCAN, met a state well under its own lowest Al_Hf–Mg_Hf(0), at this charge or another, in which the host had rearranged further or another defect had formed. That state wasn't taken as a start.", "HSE06": 0.87, "DD-r²SCAN": 1.36, "HISS": 1.42, "r²SCAN": 0.2}, {"member": "(-1/-2)", "note": "-2 is never the stable charge. Its own record has further notes.", "HSE06": 2.22, "DD-r²SCAN": 2.5, "HISS": 2.82, "r²SCAN": 1.21}, {"member": "(-2/-3)", "note": "-2 is never the stable charge. Its own record has further notes.", "HSE06": 1.76, "DD-r²SCAN": 2.24, "HISS": 2.29, "r²SCAN": 1.04}], "agreement": {"margin": 0.03, "all methods": {"on_each_member's_sign": {"disagree": 0}, "on_each_pair's_order": {"disagree": 0}}, "DD-r²SCAN against HSE06": {"on_each_member's_sign": {"disagree": 0}, "on_each_pair's_order": {"disagree": 0}, "mean_difference": 0.417, "mean_absolute_difference_as_percent_of_the_mean_size": 25.8, "mean_absolute_difference_in_changes_between_members_as_percent_of_their_mean_size": 15.6}, "HISS against HSE06": {"on_each_member's_sign": {"disagree": 0}, "on_each_pair's_order": {"disagree": 0}, "mean_difference": 0.56, "mean_absolute_difference_as_percent_of_the_mean_size": 34.6, "mean_absolute_difference_in_changes_between_members_as_percent_of_their_mean_size": 5.2}, "r²SCAN against HSE06": {"on_each_member's_sign": {"disagree": 0}, "on_each_pair's_order": {"disagree": 0}, "mean_difference": -0.8, "mean_absolute_difference_as_percent_of_the_mean_size": 49.5, "mean_absolute_difference_in_changes_between_members_as_percent_of_their_mean_size": 25.2}}}, {"quantity": "the mean of the two charges' relaxation energies, in eV", "methods_and_checks": ["DFT, in supercells of 120 to 224 sites, with the screened hybrid HSE06, r²SCAN with 1/ε∞ of exact exchange (DD-r²SCAN), the middle-range hybrid HISS and plain r²SCAN. Each has its own band edges and its own curves, along the line between the two charges' minima. A small v is a vacancy. These missed their lab check: 20 in HSE06, mostly in GaN, were too large by 0.17 eV on average (53% of their mean), as an offset and not a factor, though changes within a host were good to 28%."], "members": [{"member": "(0/-1)", "note": "Its own record has further notes. HSE06's, DD-r²SCAN's and r²SCAN's rest on an extended curve.", "HSE06": 1.35, "DD-r²SCAN": 1.49, "HISS": 1.58}, {"member": "(-1/-2)", "note": "-2 is never the stable charge. Its own record has further notes. HSE06's, DD-r²SCAN's, HISS's and r²SCAN's rest on an extended curve.", "HSE06": 3.41, "DD-r²SCAN": 3.53, "HISS": 3.99, "r²SCAN": 2.71}, {"member": "(-2/-3)", "note": "-2 is never the stable charge. Its own record has further notes. HSE06's and r²SCAN's rest on an extended curve.", "HSE06": 1.77, "DD-r²SCAN": 1.8, "HISS": 1.92, "r²SCAN": 1.57}]}, {"quantity": "the classical barrier to capturing an electron, in eV, where the level is in the gap and the curves give one under 2.5", "methods_and_checks": ["DFT, in supercells of 120 to 224 sites, with the screened hybrid HSE06, r²SCAN with 1/ε∞ of exact exchange (DD-r²SCAN), the middle-range hybrid HISS and plain r²SCAN. Each has its own band edges and its own curves, along the line between the two charges' minima. A small v is a vacancy. These missed their lab check: half of 16 in HSE06 were 0.12 to 2.3 eV where the measured activation energy is under 0.09, so a high one doesn't show that the real capture is slow."], "members": [{"member": "(0/-1)", "note": "Its own record has further notes."}, {"member": "(-1/-2)", "note": "-2 is never the stable charge. Its own record has further notes. HSE06's, DD-r²SCAN's, HISS's and r²SCAN's rest on an extended curve.", "HSE06": 0.03, "DD-r²SCAN": 0.0, "HISS": 0.05, "r²SCAN": 0.01}, {"member": "(-2/-3)", "note": "-2 is never the stable charge. Its own record has further notes."}]}, {"quantity": "the classical barrier to capturing a hole, in eV, where the level is in the gap and the curves give one under 2.5", "methods_and_checks": ["DFT, in supercells of 120 to 224 sites, with the screened hybrid HSE06, r²SCAN with 1/ε∞ of exact exchange (DD-r²SCAN), the middle-range hybrid HISS and plain r²SCAN. Each has its own band edges and its own curves, along the line between the two charges' minima. A small v is a vacancy. These missed their lab check: half of 16 in HSE06 were 0.12 to 2.3 eV where the measured activation energy is under 0.09, so a high one doesn't show that the real capture is slow."], "members": [{"member": "(0/-1)", "note": "Its own record has further notes. HSE06's, DD-r²SCAN's and r²SCAN's rest on an extended curve.", "HSE06": 0.03, "DD-r²SCAN": 0.0, "HISS": 0.0}, {"member": "(-1/-2)", "note": "-2 is never the stable charge. Its own record has further notes.", "HSE06": 0.04, "DD-r²SCAN": 0.02, "HISS": 0.04}, {"member": "(-2/-3)", "note": "-2 is never the stable charge. Its own record has further notes. HSE06's, DD-r²SCAN's, HISS's and r²SCAN's rest on an extended curve.", "HSE06": 0.02, "r²SCAN": 0.02}]}]}